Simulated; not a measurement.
{"material": "amorphous Ga₁₈As₆Te₇₆", "nominal_atomic_percent": {"As": 6.0, "Ga": 18.0, "Te": 76.0}, "how_its_cells_were_made": "A learned potential (a NEP) cooled 6 melts of about 100 atoms (starting temperature 1200 K) at 0.7 K/ps, under 0.3 GPa, and another, PET-MAD, annealed them. VASP, in r²SCAN+rVV10 without spin, then relaxed each glass's atoms and volume at 0 K. The melts were cooled under a load, which was chosen to bring six trial glasses near their measured densities. So fast a quench leaves more disorder than a real glass has, and the composition may really crystallise or unmix.", "cell": "Number 4 of 6. One cell's values scatter about the glass's.", "atoms_in_the_cell": {"As": 6, "Ga": 18, "Te": 76}, "structure": {"method": "A learned potential's quench, last relaxed in r²SCAN+rVV10 by our DFT code.", "cubic_cell_side_angstrom": 15.168, "positions_angstrom": {"As": [[12.19, 4.79, 1.34], [5.89, 5.05, 11.74], [11.05, 14.82, 4.21], [9.11, 5.45, 4.67], [14.73, 3.8, 4.04], [8.14, 11.85, 7.22]], "Ga": [[2.83, 12.53, 12.05], [9.83, 8.98, 4.62], [10.68, 7.63, 13.39], [10.97, 10.63, 10.7], [8.47, 10.37, 13.6], [14.1, 8.42, 11.49], [3.01, 2.76, 3.15], [4.47, 10.83, 8.78], [12.98, 4.53, 12.77], [9.03, 2.43, 11.94], [5.03, 13.22, 0.72], [7.27, 8.14, 1.72], [14.18, 12.33, 10.08], [13.79, 5.18, 9.14], [11.55, 13.4, 7.6], [6.51, 4.47, 1.71], [10.23, 14.43, 11.11], [0.65, 13.03, 0.04]], "Te": [[4.64, 6.73, 8.8], [8.26, 1.18, 2.98], [5.68, 8.96, 7.49], [8.04, 11.0, 4.69], [9.2, 1.25, 9.62], [9.16, 14.2, 6.86], [4.54, 11.72, 4.12], [7.41, 8.79, 11.86], [1.58, 11.07, 13.82], [6.19, 1.66, 9.26], [12.19, 12.89, 0.88], [12.84, 7.6, 9.4], [12.73, 1.87, 6.64], [7.04, 5.23, 9.38], [12.09, 4.52, 7.25], [6.03, 13.86, 3.07], [5.68, 12.93, 7.27], [14.2, 14.64, 13.92], [12.19, 10.09, 4.31], [0.85, 5.52, 7.7], [1.52, 8.15, 11.29], [13.17, 13.81, 5.58], [10.6, 4.52, 11.6], [12.14, 3.19, 3.5], [14.62, 12.25, 2.22], [6.38, 5.39, 4.31], [3.29, 1.97, 9.76], [4.48, 10.73, 0.1], [0.59, 2.02, 2.52], [2.68, 5.0, 4.52], [1.08, 5.28, 0.32], [1.43, 13.53, 9.95], [8.91, 3.38, 1.37], [3.41, 15.03, 13.09], [4.89, 11.16, 11.31], [9.13, 3.39, 6.62], [6.35, 6.45, 15.16], [10.46, 0.68, 13.4], [5.64, 8.02, 3.75], [10.7, 9.83, 14.74], [1.62, 8.04, 8.56], [9.65, 7.45, 2.47], [6.65, 2.82, 12.92], [2.7, 14.55, 0.84], [0.87, 0.7, 12.22], [14.65, 3.66, 11.01], [9.0, 5.63, 13.79], [3.71, 1.03, 5.27], [13.47, 7.73, 5.24], [8.89, 14.42, 0.01], [3.29, 3.41, 6.81], [13.21, 10.93, 12.11], [13.25, 7.04, 13.63], [4.66, 2.72, 1.17], [14.25, 10.9, 7.9], [0.83, 8.81, 5.05], [13.29, 3.1, 14.89], [0.24, 2.12, 7.4], [14.48, 6.01, 2.31], [11.42, 10.78, 8.07], [3.03, 6.8, 1.69], [10.29, 12.48, 3.05], [7.01, 2.09, 5.3], [3.39, 4.4, 11.06], [2.16, 13.11, 3.55], [2.15, 11.68, 7.92], [1.6, 9.08, 2.43], [8.95, 12.17, 11.34], [9.38, 7.25, 6.52], [9.97, 8.14, 10.81], [5.65, 14.15, 9.81], [12.2, 0.47, 1.96], [6.55, 13.85, 13.8], [7.26, 10.64, 0.8], [12.59, 14.48, 9.81], [1.12, 15.08, 5.82]]}}, "density": {"method": "The volume that VASP's r²SCAN+rVV10 gave after the learned potential's quench.", "known_error": "It was about 4% under the measured density in 32 chalcogenide glasses and films.", "g_per_cm3": 5.43}, "thermal_conductivity": {"method": "Calculated by the harmonic theory of Allen and Feldman, in r²SCAN+rVV10 without spin, by our plane-wave PAW DFT code. That relaxed the cell's atoms again at its volume, to 0.003 eV/Å, and found its force constants by perturbation theory, at 420 eV and Γ. They were interpolated to 4×4×4 wavevectors. The long-ranged forces of the Born charges are left out in this cell, where the filled and empty levels at that k-point, which may be a defect's, lie within 0.5 eV, and the levels there are smeared by 0.05 eV. A mode's diffusivity sums its couplings to the others by the heat flux, and we gave that sum's delta function a Gaussian's standard deviation of 0.28 meV, which is four spacings of the lower half of the modes. The modes have Bose–Einstein statistics, and the structure is frozen at every temperature. Anharmonicity, the long free paths of sound waves, any electrons' heat and a film's interfaces are left out.", "known_error": "It usually reads low, and it failed its check on changes. For about 35 chalcogenide glasses and films at room temperature, it gave a median of about 0.75 of the measured value, and 0.6 to 1.15 for eight in ten. Most bulk selenides read about 0.7, as did Ge₂Sb₂Te₅, the best-measured film, while one laboratory's films and two Te-rich glasses mostly read high. It followed the changes among bulk Ge–Ga–Se glasses, but among like tellurides it did worse than assuming none. Other temperatures are unchecked, and many such glasses soften or crystallise below 600 K.", "at_300_k_w_per_m_k": 0.125, "along_x_y_and_z_at_300_k_w_per_m_k": [0.145, 0.13, 0.0999], "by_temperature_w_per_m_k": {"100 K": 0.118, "150 K": 0.122, "200 K": 0.124, "250 K": 0.125, "300 K": 0.125, "400 K": 0.126, "500 K": 0.126, "600 K": 0.126}}, "run_times": ["r²SCAN+rVV10 relaxation, perturbation theory and Allen–Feldman sums in our DFT code (100 atoms): 7,236 s on 16 vCPUs (AMD EPYC)."]}